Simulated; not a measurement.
{"formula": "BaWF7", "space_group": "P2_1/m", "property": "magnetic ground state among collinear orders", "method": {"name": "r²SCAN+U (U = 3 eV on W)", "program": "dft", "known_error": "On oxides and halides with a U in our tests, it told rightly whether a magnet has a net moment or is an antiferromagnet in 158 of 184, missed measured ordered moments by 0.3 μB on average, and gave an order to 10 of 11 that really have none. Its competing phases and elements may have used one too. Put on one zero, their energies agreed within 0.13 meV per atom in nine of ten, but about one magnetic run in fifty ended in another state."}, "notes": ["The moments are spins alone, and a site's is that within a sphere whose radius is about 0.4 of its atom's shortest bond. That holds only a third to three quarters of a 4d or 5d ion's spin.", "The values with spin–orbit coupling rest on a further run, with no atom moved and the spins started along c. All the others leave it out.", "The gap in r²SCAN+U may be too narrow, but a U on Mo or W can also open a gap in a crystal that is really a metal.", "The magnetic orders were compared without spin–orbit coupling, which is strong on W, and can change which is lowest.", "A U can give moments to a compound with one d electron that really has none, as it does the metal SrVO₃, and VO₂, whose ions really pair."], "caution": "Some of these results are doubtful; see the notes after them.", "structure": {"cell": {"a": 5.029, "b": 7.491, "c": 6.912, "beta": 94.13}, "sites": [["Ba", "2e", 0.0339, 0.25, 0.2986], ["W", "2e", 0.4561, 0.25, 0.7751], ["F", "2e", 0.1499, 0.25, 0.9326], ["F", "2e", 0.5799, 0.25, 0.5104], ["F", "2e", 0.6128, 0.25, 0.0441], ["F", "4f", 0.2013, 0.0799, 0.6434], ["F", "4f", 0.321, 0.5421, 0.2064]], "relaxed_in": "r²SCAN+U (U = 3 eV on W)", "starting_structure": "a guess, made by putting other elements into another crystal's structure, and relaxing or resizing it with learned potentials"}, "values": {"magnetic_order": "ferromagnetic", "kind_of_order_is_decided_in_this_method": false, "net_moment_μB_per_formula_unit": 1.0, "magnetisation_T": 0.09, "site_moments_μB": {"W": 0.46}, "with_spin_orbit": {"sizes_of_spin_moments_μB": {"W": 0.45}, "net_spin_moment_μB_per_formula_unit": 0.98}, "without_it_on_the_same_k_points": {"sizes_of_spin_moments_μB": {"W": 0.46}, "net_spin_moment_μB_per_formula_unit": 1.0}, "list_of_orders": [{"order": "parallel spins", "energy_meV_per_magnetic_atom": 0}, {"order": "spins opposed in none of the W–W pairs at 4.87 Å, all at 5.03 Å, none at 5.38 Å and none at 6.91 Å", "energy_meV_per_magnetic_atom": 0.0}, {"order": "spins opposed in none of the W–W pairs at 4.87 Å, none at 5.03 Å, all at 5.38 Å and all at 6.91 Å", "energy_meV_per_magnetic_atom": 0.1}, {"order": "spins opposed in half of the W–W pairs at 4.87 Å, none at 5.03 Å, half at 5.38 Å and none at 6.91 Å", "energy_meV_per_magnetic_atom": 0.1}, {"order": "spins opposed in all of the W–W pairs at 4.87 Å, none at 5.03 Å, none at 5.38 Å and all at 6.91 Å", "energy_meV_per_magnetic_atom": 0.1}]}, "ground_state": {"method": "r²SCAN+U", "program": "dft", "energy_above_hull_meV_per_atom": 0}, "notes_on_the_results": {"notes": ["By their coarse meshes of k-points, the list's energies can be several meV off.", "The lowest orders that were compared lie within 1 meV per magnetic atom of each other, so in this method the crystal would order only below about 10 K, if at all, unless other pairs of spins couple more strongly.", "Learned potentials relaxed some other structures of this formula and put them higher, and DFT didn't calculate them, so one may still be lower.", "The magnetic order is undecided, since the lowest states are too close to rank with confidence. One of them has opposed spins and no net moment, and the values are for another.", "This is the lowest state found from 13 collinear starts. The list's distances and energies, per W, are from rougher runs with fewer k-points, on the structure relaxed from parallel spins. With the full k-points, and relaxed only where that promised a gain, the best other state lies within 0.1 meV per W of it. The gap depends on the order: in r²SCAN+U and on the same k-points, another state, with opposed spins and no net moment, has a gap that is 0.07 eV wider. The list leaves out further states, from +0.1 up.", "The electrons with a U may settle in several states, and this is the lowest that a search found in this cell. A run that starts from free atoms' orbitals, with high parallel spins, ends instead in another insulating state. That lies 2 meV per atom above the lowest state that a search of the orbitals finds, with both on a starting guess that a learned potential had relaxed and DFT hadn't."]}}